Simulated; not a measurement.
{"property": "core-level binding energies and their shifts (XPS)", "surface": "Si(100)-(2×1), with one H on each dimer atom", "species": "SF4 (sulfur tetrafluoride), after a reaction on the surface. It is split into F2S (bonded to the surface's Si) and 2 × F (bonded to the surface's Si). Within the adsorbate 2 S–F bonds opened. Within the slab 2 Si–Si bonds opened.", "structure_from": "r²SCAN+rVV10 in our DFT code relaxed it, after a search with a learned potential. That search was for the whole adsorbate and met this product on the way, so other products may lie lower, and the barrier to it wasn't calculated. In that functional it lies at -2.56 eV from the clean slab and the free adsorbate.", "series": ["Core levels of the products of the adsorption of fluorinating gases on Si(100)-(2×1), with one H on each dimer atom, changing the gas", "Core levels of the products of the adsorption of compounds of S on Si(100)-(2×1), with one H on each dimer atom, changing the ligands", "Core levels of the products of the adsorption of the compounds MF4 on Si(100)-(2×1), with one H on each dimer atom, changing the central atom M", "Core levels of the products of the adsorption of SF4 on the metals, nitrides and oxides that meet in selective deposition, changing the surface", "Core levels of the products of the adsorption of SF4 on Si(100), changing how the surface is ended"], "slab": "The slab was cut from the bulk crystal, with 7 atomic layers and an H-capped back. The lowest 2 layers and their H are held. Here its cell has 56 Si, 24 H, S and 4 F in all, on 1.18 nm², which makes 0.85 of the added species per nm². This is the flat monohydride, whereas a wafer that was last cleaned in HF is rougher and richer in H.", "definition": "A binding energy is the energy that takes one electron out of that atom's core shell, with the other electrons relaxed and the nuclei held, as in the main line of an X-ray photoelectron spectrum (XPS). It counts from the clean face's vacuum level, with the substrate's own lines held where they are on the clean face, as spectra are aligned in practice. A measured spectrum counts from the sample's Fermi level, and so lies several eV lower, so it's the distances between the lines here, the substrate's included, that compare with one. A shift is this line less the other, so that a positive one is a higher binding energy. Its initial-state part is the change in the depth of the shell's Kohn–Sham level without a hole, and its final-state part is the rest, which is negative where the hole is better screened. Satellites, multiplets and vibrations are left out.", "method": "Plane-wave PAW DFT in VASP 6.6.1, in r²SCAN, HSE06 and PBEsol, all on that one structure, with a cutoff of 450 eV, real-space projectors, Gaussian smearing of 0.05 eV, a shifted 2×2 mesh, and the Coulomb kernel cut off across the vacuum. The PAW files are Si_GW, H, S_GW and F. Each energy is the difference of two self-consistent total energies, with and without the hole (ΔSCF). The hole is spherical and has no spin, and the rest of the core is frozen. The runs have no spin. The electron leaves the slab. Our own classical correction turns the thin slab, with a hole in every cell, into a thick solid with one hole. It treats the hole as a charge in a layered dielectric (after Komsa and Pasquarello, Phys. Rev. Lett. 110, 095505, 2013), whose permittivity is the slab's own answer to a field in r²SCAN. With a hole the bands' fillings are held, with few or no empty bands, so VASP's warnings of too few bands and of their order are expected. The energy is minimised until a step gains under 3 meV, or for at most 16 steps (twice, if those still gain over 30), in PBEsol from the ground state's orbitals, and then in each other functional from the last one's. That aims at the state which grows out of the ground state, though where the hole pulls an empty level down, electrons can drift into it. HSE06 took one point of that mesh, plus r²SCAN's change from there to the whole mesh. Charges are Bader's, from critic2, and count the hole's own. They're only a rough guide to a shift, since a hole makes its atom's basin swell, and the border between two atoms of one element moves easily. So a species' gain of Bader electrons overstates what the hole draws from the slab, most of all where its atom is bonded to the surface. A bond here is a distance within about 0.4 Å of the sum of two covalent radii.", "scale": "The calculation gives only differences, so each functional is made to match one measured line of each element, which no shift depends on: S 2p3/2 at 170.2 eV in H2S gas (as given by Jolly, 1980); F 1s at 694.31 eV in HF gas (as given by Beach, 1985); Si 2p3/2 at 107.1 eV in SiH4 gas (our estimate from the 107.3 eV that Ozaki et al., 2016 give for Si 2p, which we take for the doublet's centre).", "known_errors": "Our lab check was on bare and ended faces of Si, Ge, diamond and SiC, small organic molecules on Si and Ge, and bare III–V faces. r²SCAN missed 31 measured shifts between two lines of one element in one sample by 0.12 eV on average, or 25% of their mean size (HSE06 by 0.12 eV and PBEsol by 0.14 eV), and by 0.6 at most, and had the right sign in 24 of the 25 of 0.2 eV or more. It missed 6 distances between lines of unlike elements by 0.17 eV on average, or 0.06% (HSE06 by 0.16 eV and PBEsol by 0.24 eV), and by 0.3 at most. In a change of those from one species or surface to another it missed by 0.23 eV, or 25% of the changes' mean size. That met our own marks. It had no case like this one, with such a species on this sort of substrate, so these values' errors may be larger. On the molecules by which we chose the PAW files, r²SCAN's shifts differed on average from those of all-electron PySCF, whose whole core relaxes, by 0.29 eV for S (6%; 6 molecules; 0.05 eV in the final-state part alone), 0.03 eV for F (3%; 8 molecules; 0.01 eV in the final-state part alone) and 0.18 eV for Si (7%; 6 molecules; 0.11 eV in the final-state part alone). In tests on a few insulators and semiconductors, a line moved by 0.03 eV on average and 0.16 at most with the holes twice as far apart, at the same coverage (21 holes, in PBEsol); by 0.03 eV on average and 0.10 at most with a thicker slab (9 holes, in PBEsol); by 0.01 eV on average and 0.08 at most with a finer k-mesh (15 holes, in PBEsol); by 0.03 eV on average and 0.13 at most with a cutoff of 600 eV and exact projectors (9 holes, in r²SCAN). No shift of a surface species from a free molecule was checked against measurements, and such a one also has the error of the face's vacuum level. The lines are for this coverage, and include the field of the species in the other cells. In three PBEsol tests outside metals, a quarter of the coverage moved a line by 0.14 to 0.37 eV, or 14 to 27% of the species' change to the vacuum level. A line also depends on its structure: bonds 0.02 Å shorter moved one molecule's Hf 4f by 0.22 eV.", "substrate": {"about": "Its own lines are of a hole on one atom near the clean slab's middle, which is only 4 Å under its outermost atoms, moved by their initial-state shifts to the mean of that element's atoms there.", "binding_energy_eV": {"Si 2p3/2": {"r²SCAN": 103.85, "HSE06": 103.91, "PBEsol": 103.99}}, "standard_deviation_of_those_atoms'_levels_in_r²SCAN_eV": {"Si": 0.17}, "electronic_permittivity_in_the_slab's_middle_in_r²SCAN": 11.0, "change_of_the_vacuum_level_from_the_clean_face's_in_r²SCAN_eV": 0.53}, "lines": [{"line": "S 2p3/2", "atom": "S1", "which_is": "S in F2S, bonded to 2 F, and to 2 Si of the surface", "atoms_like_it_with_itself": 1, "bond_lengths_ang": {"F": [1.76, 1.76], "surface Si": [2.28, 2.29]}, "height_over_the_clean_face's_outermost_heavy_atom_ang": -1.8, "doubt": "Its energy was slow to settle, probably as electrons drifted into a level that the hole pulls down. So every functional's value may include some or all of that transfer, and a measured line may be split, or lie higher. ", "binding_energy_eV": {"r²SCAN": 169.04, "HSE06": 169.2, "PBEsol": 168.91}, "shifts": [{"from": "free SF4's S bonded to 4 F", "eV": {"r²SCAN": -8.37, "HSE06": -8.56, "PBEsol": -8.14}, "initial-state_part_in_r²SCAN_eV": -4.49, "final-state_part_in_r²SCAN_eV": -3.88}], "in_r²SCAN": {"bader_charge_without_and_with_the_hole_e": [-0.08, 0.07], "species'_gain_of_bader_electrons_with_the_hole": 0.54, "correction_for_the_hole's_images_already_included_eV": 2.27}}, {"line": "F 1s", "atom": "F2", "which_is": "F, bonded to Si of the surface", "atoms_like_it_with_itself": 2, "bond_lengths_ang": {"surface Si": [1.61]}, "height_over_the_clean_face's_outermost_heavy_atom_ang": 2.7, "binding_energy_eV": {"r²SCAN": 690.23, "HSE06": 690.13, "PBEsol": 690.18}, "shifts": [{"from": "free SF4's F bonded to S (the mean of 4 such atoms, at 693.94 eV in r²SCAN, which lie from 692.80 to 695.08)", "eV": {"r²SCAN": -3.71, "HSE06": -3.8, "PBEsol": -3.7}, "initial-state_part_in_r²SCAN_eV": -1.98, "final-state_part_in_r²SCAN_eV": -1.73}], "in_r²SCAN": {"bader_charge_without_and_with_the_hole_e": [-0.85, -0.04], "species'_gain_of_bader_electrons_with_the_hole": 0.19, "range_of_the_like_atoms'_initial-state_shifts_from_this_one_eV": [0.0, 0.33], "correction_for_the_hole's_images_already_included_eV": 2.8}}, {"line": "F 1s", "atom": "F3", "which_is": "F in F2S, bonded to S", "atoms_like_it_with_itself": 2, "bond_lengths_ang": {"S": [1.76]}, "height_over_the_clean_face's_outermost_heavy_atom_ang": -2.0, "binding_energy_eV": {"r²SCAN": 689.28, "HSE06": 689.12, "PBEsol": 689.3}, "shifts": [{"from": "free SF4's F bonded to S (the mean of 4 such atoms, at 693.94 eV in r²SCAN, which lie from 692.80 to 695.08)", "eV": {"r²SCAN": -4.65, "HSE06": -4.81, "PBEsol": -4.59}, "initial-state_part_in_r²SCAN_eV": -1.36, "final-state_part_in_r²SCAN_eV": -3.29}], "in_r²SCAN": {"bader_charge_without_and_with_the_hole_e": [-0.75, -0.08], "species'_gain_of_bader_electrons_with_the_hole": 0.33, "correction_for_the_hole's_images_already_included_eV": 2.27}}, {"line": "Si 2p3/2", "atom": "Si4", "which_is": "surface Si bonded to 2 Si, and to 2 F of the species", "atoms_like_it_with_itself": 1, "bond_lengths_ang": {"Si": [2.43, 2.43], "species F": [1.61, 1.61]}, "height_over_the_clean_face's_outermost_heavy_atom_ang": 1.1, "binding_energy_eV": {"r²SCAN": 106.14, "HSE06": 106.23, "PBEsol": 106.06}, "shifts": [{"from": "the substrate's own line", "eV": {"r²SCAN": 2.29, "HSE06": 2.31, "PBEsol": 2.07}, "initial-state_part_in_r²SCAN_eV": 1.34, "final-state_part_in_r²SCAN_eV": 0.95}], "in_r²SCAN": {"bader_charge_without_and_with_the_hole_e": [1.54, 0.99], "correction_for_the_hole's_images_already_included_eV": 2.49}}, {"line": "Si 2p3/2", "atom": "Si5", "which_is": "surface Si bonded to 3 Si, and to S of the species", "atoms_like_it_with_itself": 2, "bond_lengths_ang": {"Si": [2.32, 2.32, 2.36], "species S": [2.29]}, "height_over_the_clean_face's_outermost_heavy_atom_ang": -2.8, "binding_energy_eV": {"r²SCAN": 104.52, "HSE06": 104.64, "PBEsol": 104.57}, "shifts": [{"from": "the substrate's own line", "eV": {"r²SCAN": 0.67, "HSE06": 0.73, "PBEsol": 0.58}, "initial-state_part_in_r²SCAN_eV": 0.58, "final-state_part_in_r²SCAN_eV": 0.09}], "in_r²SCAN": {"bader_charge_without_and_with_the_hole_e": [0.28, -0.89], "range_of_the_like_atoms'_initial-state_shifts_from_this_one_eV": [0.0, 0.12], "correction_for_the_hole's_images_already_included_eV": 2.24}}], "agreement_of_the_functionals": {"shifts_whose_sign_they_agree_on": 5, "shifts_whose_sign_they_disagree_on": 0, "their_mean_span": "0.22 eV, or 6% of the shifts' mean size"}, "clean_face's_top_atoms'_binding_energies_in_r²SCAN_eV": ["Si bonded to H and 3 Si, 0.0 Å deep: 104.12", "Si bonded to 4 Si, 1.2 Å deep: 103.87"], "structure": {"about": "In Å, with z along the outward normal. The atoms with lines are numbered, and the rest of the species and the slab's nearest atoms follow.", "cell_ang": [[10.872, 0.0, 0.0], [0.0, 10.872, 0.0], [0.0, 0.0, 22.0]], "atoms": ["S1 0.00 0.00 0.00", "F2 0.15 -0.15 4.52", "F3 1.23 1.26 -0.16", "Si4 0.07 -0.07 2.92", "Si5 1.44 -1.44 -1.05", "F -1.05 1.05 2.67", "F -1.26 -1.23 -0.16", "Si -1.46 1.46 -0.97", "Si 2.86 2.55 0.79", "Si -2.56 -2.87 0.79", "Si -0.02 -2.80 -2.24", "Si 2.80 0.02 -2.24", "Si 2.63 -2.63 0.61", "Si 2.26 0.84 2.43", "Si -0.85 -2.26 2.43", "Si 0.08 2.79 -2.13", "Si -2.79 -0.08 -2.13", "Si 1.45 4.02 -0.58", "Si -4.02 -1.45 -0.58", "Si -1.33 -4.12 -0.81", "Si 4.12 1.33 -0.81", "H 2.74 1.30 3.77", "H -1.30 -2.74 3.77", "H -4.07 1.43 3.20", "H -1.43 4.06 3.20", "Si -2.74 2.74 0.57", "Si -1.37 -1.36 -3.52", "Si 1.36 1.37 -3.52"]}, "run_times": ["the ground state of a slab in VASP, in PBEsol and then r²SCAN, with its answer to a field (85 atoms): 580 s on 16 vCPUs (AMD EPYC).", "the ground state of a slab in VASP, in PBEsol and then r²SCAN and then HSE06 (85 atoms): 645 s on 16 vCPUs (AMD EPYC).", "a core hole of a slab in VASP, in PBEsol and then r²SCAN, 5 runs (85 atoms): 193 to 361 s each on 16 vCPUs (AMD EPYC).", "a core hole of a slab in VASP, in PBEsol and then r²SCAN and then HSE06, 5 runs (85 atoms): 229 to 410 s each on 16 vCPUs (AMD EPYC, Intel Xeon)."]}